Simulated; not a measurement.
{"formula": "LiH2As3O9", "space_group": "P2_1/c", "property": "band gap", "method": {"name": "HSE06, without phonons or spin–orbit coupling, but for the values that name the coupling", "program": "dft", "known_error": "In our tests on crystals other than halides to which it gave 4 to 6 eV, HSE06 missed 14 measured band gaps by 0.4 eV on average, nearly always too narrow, and 28 edges of absorption by as much, either way."}, "notes": ["Coordinates of k are in the reciprocal axes of the conventional cell."], "structure": {"cell": {"a": 9.69, "b": 8.612, "c": 10.15, "beta": 119.66}, "sites": [["Li", "4e", 0.122, 0.1058, 0.0045], ["H", "4e", 0.164, 0.2369, 0.786], ["H", "4e", 0.2432, 0.5794, 0.0368], ["As", "4e", 0.0963, 0.7408, 0.3611], ["As", "4e", 0.42, 0.6216, 0.4072], ["As", "4e", 0.4302, 0.1808, 0.7522], ["O", "4e", 0.0704, 0.6164, 0.4687], ["O", "4e", 0.0743, 0.2194, 0.8064], ["O", "4e", 0.1525, 0.5758, 0.9337], ["O", "4e", 0.2137, 0.6733, 0.2901], ["O", "4e", 0.2631, 0.2241, 0.1907], ["O", "4e", 0.375, 0.0602, 0.9708], ["O", "4e", 0.4065, 0.5194, 0.239], ["O", "4e", 0.4234, 0.7279, 0.5674], ["O", "4e", 0.4816, 0.7007, 0.8568]], "relaxed_in": "r²SCAN", "starting_structure": "a measured one from the Crystallography Open Database"}, "values": {"band_gap_eV": 5.23, "gap_type": "direct", "valence_top_at": "Γ", "conduction_bottom_at": "Γ", "least_direct_gap_eV": 5.23, "band_gap_with_spin_orbit_eV": 5.23}, "ground_state": {"method": "r²SCAN", "program": "dft", "energy_above_hull_meV_per_atom": 3, "band_gap_eV": 3.94, "magnetic_order": "none"}, "notes_on_the_results": {"notes": ["The valence bands are as high at the zone-boundary point k = (0.5, 0, 0), to within 0.01 eV.", "Spin–orbit coupling doesn't change the gap in r²SCAN on this structure, and so is taken not to change HSE06's."]}, "run_times": {"this_property": ["HSE06 single point with band energies (60 atoms, 8 k-points, bands at 4 k-points): 69 s on 32 vCPUs (Intel Xeon).", "r²SCAN+SOC single point with band energies (60 atoms, 16 k-points, with a search for the band edges over many further k-points): 53 s on 16 vCPUs (AMD EPYC).", "Together these used 51 vCPU-minutes.", "Of these, the runs added for a study of the band edges with spin–orbit coupling (methods run: r²SCAN+SOC) used 14 vCPU-minutes.", "A calculation may also rest on runs that weren't added for it."]}}